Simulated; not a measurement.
{"formula": "SrNi2Ti2O7", "space_group": "Fmm2", "property": "orbital make-up of the electronic states", "method": {"name": "r²SCAN+U (U = 2.4 eV on Ni and 1.4 eV on Ti), with Löwdin's projections of the states", "program": "our DFT code", "known_error": "In our tests on eleven compounds of Cr to Ni, VASP's U, which acts on other orbitals than our DFT code's, gave the d states 1 to 9 points more of the valence edge, in one made the lowest empty state another band's, and moved the d states' centre up by up to 0.4 eV and the anion's p down by up to 0.6 in the five where those were compared, while another choice of orbitals often changes a share by 10 to 60% of itself."}, "notes": ["Our DFT code projects the states on free atoms' orbitals, made orthogonal by Löwdin's method, and our own script averages over energy, so counts and shares are approximate.", "A shell's centre is the mean energy of the middle 80% of its filled states, over all its element's atoms, and its marks are the means around their 10% and 90% points. Its count includes its share of the bonds, so a formally empty shell has one too.", "What a shell has below the lowest energy that is counted, as in the 2s bands of N, O and F, is left out, so its count can be short.", "Energies are from the valence-band top, and states are counted down to −12 eV. A shell may have gaps between its marks, so its centre is a mean and needn't be a level. Weight in a distant band can pull a mark far out, and the centre too.", "The U lowers the filled states of the shell that it acts on and raises the empty ones, so these figures depend on its size.", "The shares of the highest filled and the lowest empty state are means over any states that are degenerate with them. Those within 0.3 eV can differ, since a flatter band nearby can outweigh that state.", "The rest of the states lies in shells that aren't named, such as most elements' outer s, or in no orbital, as between the atoms. Most metals' empty p shells aren't projected on, so their neighbours' counts and shares take in part of that weight.", "The empty d shell of Sr is projected on for the shares, and not for the counts.", "The d shell of Sr is wide enough to take in part of the neighbours' states, so its weight in the filled states can be too high.", "The remaining notes are on the crystal's structure and ground state.", "In our tests on oxides of divalent Mn or Ni, the gap in r²SCAN with a U was mostly too narrow, by up to 1.8 eV.", "r²SCAN+U can choose the wrong magnetic order, or give one to a crystal that really has none."], "values": {"filled_shells": {"Ni 3d": {"electrons_per_atom": 8.2, "centre_eV": -2.48, "lower_mark_eV": -5.1, "upper_mark_eV": -0.6}, "Ti 3d": {"electrons_per_atom": 2.0, "centre_eV": -3.43, "lower_mark_eV": -4.9, "upper_mark_eV": -1.6}, "O 2p": {"electrons_per_atom": 5.1, "centre_eV": -2.68, "lower_mark_eV": -5.0, "upper_mark_eV": -0.6}}, "shares_within_0.3_eV_of_the_valence_band_top_percent": {"O 2p": 66, "Ni 3d": 30, "Ti 3d": 1, "Sr 4d": 1, "the rest": 2}, "shares_within_0.3_eV_of_the_conduction_band_bottom_percent": {"Ti 3d": 86, "O 2p": 9, "Ni 3d": 2, "Sr 4d": 1, "the rest": 2}, "shares_of_the_highest_filled_state_percent": {"O 2p": 63, "Ni 3d": 34, "Ti 3d": 2, "the rest": 1}, "shares_of_the_lowest_empty_state_percent": {"Ti 3d": 89, "O 2p": 6, "Sr 4d": 2, "Ni 3d": 1, "the rest": 2}}, "structure": {"cell": {"a": 5.697, "b": 16.204, "c": 5.732}, "sites": [["Sr", "4a", 0, 0, 0], ["Ni", "8b", 0.25, 0.25, 0.2183], ["Ti", "8c", 0, 0.1161, 0.5056], ["O", "4a", 0, 0, 0.4599], ["O", "8c", 0, 0.237, 0.466], ["O", "16e", 0.2455, 0.1174, 0.7187]], "relaxed_in": "r²SCAN+U (U = 2.4 eV on Ni and 1.4 eV on Ti)", "starting_structure": "a calculated one from the Alexandria database"}, "ground_state": {"method": "r²SCAN+U", "program": "our DFT code", "energy_above_hull_meV_per_atom": 45, "magnetic_order": "antiferromagnetic"}, "notes_on_the_results": {"notes": ["The remaining notes are on the crystal's structure and ground state.", "The crystal's relaxation began in space group Imm2 with 12 atoms in the primitive cell, and didn't keep that symmetry."]}, "run_times": {"this_property": ["Our DFT code, r²SCAN+U single point with density of states, 2 runs (24 atoms, 5×5×5 k-mesh, 10×10×10 k-mesh for the density of states, spin-polarised): 4.9 to 5.8 min each on 16 vCPUs (AMD EPYC).", "Of these, the runs added for the analysis of the shells (methods run: r²SCAN+U) used 93 vCPU-minutes.", "Of these, the runs added for the analysis of the band edges (methods run: r²SCAN+U) used 79 vCPU-minutes.", "A calculation may also rest on runs that weren't added for it."]}}